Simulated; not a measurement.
{"formula": "(NH4)2RuCl6", "space_group": "Fm-3m", "property": "magnetic ordering temperature, exchange couplings and magnons", "method": {"name": "r²SCAN+rVV10 fit to collinear orders' energies, with a classical Monte Carlo", "program": "The DFT code and UppASD 6.0.2", "known_error": "On insulators in our tests, it came within a quarter of the measured ordering temperature for 8 of 17, and was mostly too high."}, "notes": ["The couplings are from the energies of collinear orders, with the relaxed crystal held. 4 runs were made, in cells of up to 34 atoms. The k-meshes have 36 to 49 points. The order's distortion, which is averaged out of the structure, is left out of these runs too. It lowers the calculated order, so the model can understate that order's stability and its ordering temperature.", "The Curie–Weiss temperature is much rougher than an ordering temperature, and can have the wrong sign where couplings compete.", "With the same couplings, quantum spins S would have mean-field and Curie–Weiss temperatures (S + 1)/S times as large as these classical ones.", "The remaining notes are on the crystal's structure and ground state.", "Without a U, the gap in r²SCAN+rVV10 of a compound with moments on an open d shell can be several times too narrow.", "r²SCAN+rVV10 can choose the wrong magnetic order, or give one to a crystal that really has none."], "caution": "Some of these results are doubtful; see the notes after them.", "values": {"curie_temperature_K": null}, "structure": {"cell": {"a": 9.711}, "sites": [["N", "8c", 0.25, 0.25, 0.25], ["H", "32f", 0.3109, 0.3109, 0.3109], ["Ru", "4a", 0, 0, 0], ["Cl", "24e", 0.2404, 0, 0]], "relaxed_in": "r²SCAN+rVV10", "starting_structure": "a calculated one from the Open Quantum Materials Database"}, "ground_state": {"method": "r²SCAN+rVV10", "program": "dft", "energy_above_hull_meV_per_atom": 0, "magnetic_order": "ferromagnetic"}, "notes_on_the_results": {"notes": ["Those differ slightly, which adds to the error of any difference between the runs, and can by itself fail a check.", "The fit is too poor for any of the figures below to be given as a value. Such a misfit comes from couplings of more than two spins, from orbitals that are filled differently in different orders, or from longer couplings than could be fitted.", "They are fitted to E = −Σ J e·e over pairs of unit vectors, so a positive J favours parallel spins. There is 1 coupling, out to 6.9 Å, which takes in those of longer bonds. The fit misses the energies by 45 meV per spin, where those energies span 70 meV per spin. The spins are Ru 2.0 μB, by the orders' net moments.", "The chief couplings in meV, each with the first atom's number of such neighbours: Ru–Ru +3.12 (12 at 6.87 Å).", "All of one atom's couplings add up to: Ru +37.4 meV.", "In the model this order is stable against every small turn, so no spiral, canting or other order lies lower.", "In a classical Monte Carlo (UppASD) it orders at 116 K, against 145 K in mean field. The Curie–Weiss temperature is +145 K for these classical spins.", "Magnons, by UppASD's linear spin-wave theory without anisotropy: their band is 50 meV wide, and the stiffness D of ħω = Dq² is 294 meV Å². That is an exchange stiffness A of 1.0 pJ/m.", "The remaining notes are on the crystal's structure and ground state.", "A distortion to a lower symmetry strains the crystal by up to 0.5% and shifts atoms by up to 0.01 Å, which is averaged out in the structure that is given.", "The ground state leaves out spin–orbit coupling, which is strong on Ru, and can change or remove the moments, and with them the order and any gap."]}, "run_times": {"this_property": ["r²SCAN+rVV10 single point, 3 runs (34 atoms, spin-polarised): from 5 s (49 k-points) to 11 s (36 k-points) on 16 vCPUs, summing to 22 s.", "r²SCAN+rVV10 single point (34 atoms, 49 k-points, spin-polarised): 30 s on 16 vCPUs (Intel Xeon).", "UppASD, classical Heisenberg Monte Carlo temperature scan with the model's ground state and spin waves (1 spin and 6 couplings per cell, supercells of some thousands of spins): 28 s on 16 vCPUs (AMD EPYC).", "Together these used 21 vCPU-minutes."]}}